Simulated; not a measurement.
{"formula": "MgBeS2", "space_group": "Cm", "property": "lattice thermal conductivity", "of": {"temperature_K": 300}, "method": {"name": "the phonons' Boltzmann equation with three-phonon, four-phonon and isotope scattering, and wave-like tunnelling between branches, on forces from r²SCAN", "program": "The DFT code, phono3py 4.13 and FourPhonon 1.3, with our own scripts for the force constants", "known_error": "In our test of r²SCAN near 300 K on 44 crystals that are bonded in three dimensions, it lay typically 13% above single crystals' measured values and 50% above polycrystals', and one in ten was off by a factor of 2."}, "notes": ["Mg and Be are ordered here on sites with like surroundings, over which a real sample may mix them at random. The conductivity is the ordered model's. Scattering by disorder is left out, so the disordered alloy's may be several times lower, above all where it mixes unlike masses.", "The conductivity is a mean over directions, for the perfect lattice as it is at 0 K, whether or not that survives to this temperature.", "The force constants were fitted to the forces in 178 randomly displaced supercells, with Born charges found by perturbation theory with r²SCAN.", "The strongest bonds set the cubic forces' share, which says little of a loosely held atom.", "The carriers' medians are weighted by the heat that each mode carries, and that of the free path needn't be the product of the other two. These medians follow whichever modes still carry the heat, so more scattering can raise them.", "Branches are counted from the lowest at each wavevector.", "The phonons' mesh has 1,350 wavevectors, and a listed mode's share of the heat is that of all its equivalent wavevectors together. The modes nearest Γ also stand for the longer waves that the mesh misses, so their shares, and those of the lowest frequencies, depend on the mesh.", "Tunnelling between branches is in the conductivity, and is left out of the shares of the heat and of the medians.", "The grains' walls are taken to scatter every phonon. The values by axis within one grain include tunnelling.", "An element's sites are numbered in the order in which the structure lists them.", "Wavevectors q are in the reciprocal axes of the conventional cell.", "The remaining notes are on the crystal's structure and ground state.", "The gap in r²SCAN is typically 20 to 30% too narrow, by our tests."], "structure": {"cell": {"a": 12.232, "b": 3.672, "c": 6.567, "beta": 99.01}, "sites": [["Mg", "2a", 0, 0, 0], ["Mg", "2a", 0.2405, 0, 0.7218], ["Be", "2a", 0.4886, 0, 0.478], ["Be", "2a", 0.7478, 0, 0.2447], ["S", "2a", 0.2009, 0, 0.0758], ["S", "2a", 0.4408, 0, 0.772], ["S", "2a", 0.6644, 0, 0.5063], ["S", "2a", 0.9237, 0, 0.3229]], "relaxed_in": "r²SCAN", "starting_structure": "a calculated one from the Alexandria database"}, "values": {"conductivity_W_per_m_K": 21, "conductivity_by_axis_W_per_m_K": {"a": 18, "b": 26, "c": 21}, "principal_conductivities_W_per_m_K": [18, 21, 26], "isotopically_pure_conductivity_W_per_m_K": 22, "conductivity_in_100_nm_grains_W_per_m_K": 12, "conductivity_by_axis_within_one_100_nm_grain_W_per_m_K": {"a": 9.0, "b": 16, "c": 10}, "frequency_below_which_heat_is_carried_in_100_nm_grains_cm-1": {"50%": 120, "90%": 249}, "percent_of_heat_by_the_lowest_three_branches_in_100_nm_grains": 53, "lattice_thermal_diffusivity_mm2_per_s": 12, "isochoric_heat_capacity_MJ_per_m3_K": 1.85, "heat_carriers": {"median_free_path_nm": 73, "median_speed_km_per_s": 3.7, "median_lifetime_ps": 18, "percent_of_heat_capacity_that_carries_half_the_heat": 1.9}, "frequency_below_which_heat_is_carried_cm-1": {"50%": 87, "90%": 211}, "percent_of_heat_by_frequency_cm-1": {"0 to 50": 25, "50 to 100": 34, "100 to 150": 19, "150 to 200": 10, "200 to 250": 6, "250 to 300": 4, "over 300": 2}, "percent_of_heat_by_branch": {"1": 25, "2": 25, "3": 19, "4": 6, "5": 5, "6": 4, "7 to 24": 15}, "modes_that_carry_the_most_heat": [{"branch": 3, "at": "q = (0, 0, 1/9)", "equivalent_wavevectors": 2, "frequency_cm-1": 43, "speed_km_per_s": 7.7, "lifetime_ps": 79, "percent_of_heat": 1.7}, {"branch": 3, "at": "q = (1/5, 0, 0)", "equivalent_wavevectors": 2, "frequency_cm-1": 44, "speed_km_per_s": 7.9, "lifetime_ps": 73, "percent_of_heat": 1.6}, {"branch": 1, "at": "q = (0, 0, 1/9)", "equivalent_wavevectors": 2, "frequency_cm-1": 22, "speed_km_per_s": 4.0, "lifetime_ps": 250, "percent_of_heat": 1.5}, {"branch": 2, "at": "q = (0, 1/15, 1/9)", "equivalent_wavevectors": 4, "frequency_cm-1": 37, "speed_km_per_s": 5.5, "lifetime_ps": 72, "percent_of_heat": 1.4}, {"branch": 2, "at": "q = (0, 0, 1/9)", "equivalent_wavevectors": 2, "frequency_cm-1": 25, "speed_km_per_s": 4.4, "lifetime_ps": 180, "percent_of_heat": 1.3}, {"branch": 3, "at": "q = (0, 1/15, 0)", "equivalent_wavevectors": 2, "frequency_cm-1": 47, "speed_km_per_s": 7.5, "lifetime_ps": 56, "percent_of_heat": 1.2}, {"branch": 3, "at": "q = (1/5, 1/15, 0)", "equivalent_wavevectors": 4, "frequency_cm-1": 58, "speed_km_per_s": 7.1, "lifetime_ps": 38, "percent_of_heat": 1.2}, {"branch": 2, "at": "q = (1/5, 1/15, 0)", "equivalent_wavevectors": 4, "frequency_cm-1": 39, "speed_km_per_s": 5.0, "lifetime_ps": 70, "percent_of_heat": 1.1}], "heat_capacity_weighted_anharmonic_linewidth_percent_of_frequency": 0.74, "cubic_forces_at_classical_thermal_displacements_percent_of_harmonic": 18, "four_phonon_percent_of_heat_carrying_phonons_scattering": 6, "tunnelling_percent_of_conductivity": 1}, "ground_state": {"method": "r²SCAN", "program": "dft", "energy_above_hull_meV_per_atom": 82, "magnetic_order": "none"}, "notes_on_the_results": {"notes": ["The direction of the lowest principal value lies 12° from the normal to b and c.", "The conductivity would be 6% higher without four-phonon scattering, and 2% lower in the relaxation-time approximation.", "Our own correction for the longest sound waves, which phono3py's mesh samples poorly, gives 10% of the conductivity.", "By the fitted force constants, the lowest optical mode at Γ is 94 cm⁻¹, moving the atoms mostly along b, with 55% of its kinetic energy on S (31% on S2 and 18% on S3) and 43% on Mg (27% on Mg1 and 16% on Mg2); and the lowest mode of the waves that double the cell, at the zone-boundary point q = (1, 0, 0), is 75 cm⁻¹, moving the atoms mostly along b, with 58% of its kinetic energy on S (47% on S2 and 11% on S4) and 38% on Mg (38% on Mg1). A mode can be low because its atoms are heavy, so these shares needn't show which atom is held most loosely.", "A separate calculation of its harmonic spectrum, by frozen waves, found no imaginary mode at its own wavevectors."]}, "run_times": {"this_property": ["Drawing of randomly displaced supercells: 1 s on 4 vCPUs (AMD EPYC).", "r²SCAN single point, 112 runs: from 7 s (24 atoms, 15 k-points) to 23 s (40 atoms, 9 k-points) on 4 vCPUs (AMD EPYC), summing to 26 min.", "r²SCAN single point, 70 runs: from 6 s (40 atoms, 10 k-points) to 13 s (40 atoms, 32 k-points) on 16 vCPUs, summing to 9.0 min.", "r²SCAN DFPT permittivity and Born charges with their ground state (8 atoms, 72 k-points, further k-points of its own for the field's response): 8 s on 16 vCPUs (AMD EPYC).", "phono3py and FourPhonon, phonon Boltzmann transport with three-phonon scattering and randomly sampled four-phonon processes, after a fit of force constants to given forces (8 atoms, 1,350 three-phonon q-points): 7.8 min on 16 vCPUs (AMD EPYC).", "Together these used 6.3 vCPU-hours."]}}